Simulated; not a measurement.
{"formula": "Y3ZrO", "space_group": "Pm-3m", "property": "magnetic ground state among collinear orders", "method": {"name": "r²SCAN", "program": "dft", "known_error": "On metals with no moment on V to Ni or in an f shell in our tests, it told rightly whether a magnet has a net moment or is an antiferromagnet in 4 of 7, gave moments to 7 of 18 that have no magnetic order, and made weak magnets' moments several times too large. Its competing phases and elements may have used one too. Put on one zero, their energies agreed within 0.13 meV per atom in nine of ten, but about one magnetic run in fifty ended in another state."}, "notes": ["The moments are spins alone, and a site's is that within a sphere whose radius is about 0.4 of its atom's shortest bond.", "r²SCAN can give a metal moments that are too large, or that the real one lacks, and can choose the wrong order."], "caution": "Some of these results are doubtful; see the notes after them.", "structure": {"cell": {"a": 4.886}, "sites": [["Y", "3c", 0, 0.5, 0.5], ["Zr", "1a", 0, 0, 0], ["O", "1b", 0.5, 0.5, 0.5]], "relaxed_in": "r²SCAN", "starting_structure": "a calculated one from the Alexandria database"}, "values": {"magnetic_order": "antiferromagnetic", "kind_of_order_is_decided_in_this_method": true, "net_moment_μB_per_formula_unit": 0.0, "site_moments_μB": {"Y": [0.07, -0.07, 0.0], "Zr": [1.22, -1.22]}, "list_of_orders": [{"order": "the ground state's order (spins opposed in 1/3 of the Zr–Zr pairs at 4.86 Å)", "energy_meV_per_magnetic_atom": -101}, {"order": "spins opposed in 2/3 of the Zr–Zr pairs at 4.86 Å", "energy_meV_per_magnetic_atom": -92}, {"order": "parallel spins (0.9 μB on Zr)", "energy_meV_per_magnetic_atom": 0}, {"order": "no moments", "energy_meV_per_magnetic_atom": 40}]}, "ground_state": {"method": "r²SCAN", "program": "dft", "energy_above_hull_meV_per_atom": 127}, "notes_on_the_results": {"notes": ["By their coarse meshes of k-points, the list's energies can be several meV off.", "Spins are opposed in 1/3 of the Zr–Zr pairs at 4.89 Å and in 2/3 at 6.91 Å. The spins form alternating (100) layers, 4.9 Å apart.", "This is the lowest state found from five collinear starts. The list's distances and energies, per Zr, are from rougher runs with fewer k-points, on the structure relaxed from parallel spins. With the two compared states relaxed and with the full k-points, this state lies 121 meV per Zr below parallel spins.", "In its magnetic order, a distortion strains the crystal by up to 2.9%, which is averaged out in the structure that is given."]}}